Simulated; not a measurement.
{"formula": "Mg2Ir5GaB2", "space_group": "P4/mbm", "property": "surface energy and work function", "of": {"face": "(1 0 0)", "termination": "Ir, with Mg at 1.03 Å beneath it as cut"}, "method": {"name": "r²SCAN on a slab", "program": "dft", "known_error": "In our r²SCAN tests, work functions were 0.2 eV too low on average and up to 0.7 (37 faces of 16 crystals), and five elements' mean surface energies within 21% of measurement; compounds' are untested."}, "notes": ["The surface stress is rough: in our test on one face of a metal, it went from 0.8 to 1.9 N/m with the mesh and the thickness.", "The cut isn't flat, but goes round some atoms.", "The cut breaks 29.1 Mg–Ir (2.81 Å), 14.5 Ir–Ga (2.58 Å), 14.5 Ir–Ir (3.01 Å) and 7.3 Mg–B (2.63 Å) bonds per nm², for the two new faces together.", "The slab is bare and stoichiometric. A learned potential (PET-OMat) chose its cut and starting positions, from which r²SCAN relaxed it. A reconstruction may have been missed, and no other thickness was tried.", "The values leave out spin–orbit coupling."], "caution": "Some of these results are doubtful; see the notes after them.", "structure": {"cell": {"a": 9.399, "c": 2.926}, "sites": [["Mg", "4g", 0.1762, 0.6762, 0], ["Ir", "2c", 0, 0.5, 0.5], ["Ir", "8j", 0.0717, 0.2147, 0.5], ["Ga", "2a", 0, 0, 0], ["B", "4g", 0.3742, 0.8742, 0]], "relaxed_in": "r²SCAN", "starting_structure": "a calculated one from the Materials Project", "slab": {"atoms": 40, "thickness_A": 18.8, "surface_cell": {"a": 2.93, "b": 9.4, "gamma": 90.0}}}, "values": {"surface_energy_J_per_m2": 2.32, "work_function_eV": 4.43, "tensile_surface_stress_averaged_over_directions_N_per_m": 2.4, "outer_atoms_move_out_from_slab_middle_A": {"Ir": -0.16}}, "ground_state": {"method": "r²SCAN", "program": "dft", "energy_above_hull_meV_per_atom": 0, "magnetic_order": "none"}, "notes_on_the_results": {"notes": ["The final run, on a finer mesh than the relaxation's, leaves forces of up to 0.11 eV/Å, so the moves are rough.", "Another cut of this face gives 2.27 J/m², as the mean of its two sides."]}, "run_times": {"this_property": ["The learned potential PET-OMat, first guess at the structure, which DFT may not use (20 atoms): 9 s on 4 vCPUs (AMD EPYC).", "The learned potential PET-OMat, screening and relaxations of candidate slabs, 3 runs (at most 112 atoms): from 38 s (1 face) to 3.7 min (9 faces) on 16 vCPUs (AMD EPYC), summing to 5.8 min.", "r²SCAN relaxation in a fixed cell, 5 runs (cell with vacuum): from 53 s (40 atoms, 39 k-points, 5 steps) to 4.0 min (60 atoms, 26 k-points, 7 steps) on 16 vCPUs, summing to 9.3 min.", "r²SCAN relaxation in a fixed cell (60 atoms, 26 k-points, cell with vacuum, 5 steps): 8 s on one H100 GPU.", "r²SCAN single point, 5 runs: from 36 s (20 atoms, 950 k-points) to 4.4 min (60 atoms, 57 k-points, cell with vacuum) on 16 vCPUs, summing to 10 min.", "r²SCAN single point, 2 runs: 5 s (40 atoms, 500 k-points) and 7 s (80 atoms, 50 k-points, cell with vacuum) on one H100 GPU.", "r²SCAN single point, 2 runs: 3.0 min (20 atoms, 912 k-points) and 12 min (40 atoms, 114 k-points, cell with vacuum) on 4 vCPUs (Intel Xeon Platinum 8259CL).", "r²SCAN single point (20 atoms, 798 k-points): 7.5 min on 4 vCPUs (AMD EPYC 7571).", "Together these used 8.2 vCPU-hours and 20 s of an H100.", "These runs were for 6 cuts of its faces together."]}}